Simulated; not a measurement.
{"formula": "CoSn", "space_group": "Pnma", "property": "magnetic ground state among collinear orders", "method": {"name": "r²SCAN", "program": "dft", "known_error": "On insulators without a U in our tests, it told rightly whether a magnet has a net moment or is an antiferromagnet in 124 of 135, missed measured ordered moments by 0.4 μB on average, and gave an order to 9 of 22 that really have none. Its competing phases and elements may have used any of our builds. Put on one zero, their energies agreed within 0.13 meV per atom in nine of ten, but about one magnetic run in fifty ended in another state."}, "notes": ["The moments are spins alone, and a site's is that within a sphere whose radius is about 0.4 of its atom's shortest bond.", "The values with spin–orbit coupling rest on a further run, with no atom moved and the spins started along c. All the others leave it out.", "r²SCAN puts the magnetic metals Cr, Fe and Co too low in energy beside many of their compounds, so one that has been made can seem unstable, most of all where that element is among its competing phases.", "In an intermetallic compound, boride, carbide or silicide of a transition metal, the gap in r²SCAN can be too wide as well as too narrow."], "caution": "Some of these results are doubtful; see the notes after them.", "structure": {"cell": {"a": 5.961, "b": 3.485, "c": 6.53}, "sites": [["Co", "4c", 0.0053, 0.25, 0.2007], ["Sn", "4c", 0.2027, 0.25, 0.5725]], "relaxed_in": "r²SCAN", "starting_structure": "a guess, made by putting other elements into a known structure and scaling its cell"}, "values": {"magnetic_order": "antiferromagnetic", "kind_of_order_is_decided_in_this_method": true, "net_moment_μB_per_formula_unit": 0.0, "site_moments_μB": {"Co": [1.31, -1.31]}, "with_spin_orbit": {"sizes_of_spin_moments_μB": {"Co": 1.31}}, "without_it_on_the_same_k_points": {"sizes_of_spin_moments_μB": {"Co": 1.31}}, "list_of_orders": [{"order": "the ground state's order (spins opposed in all of the Co–Co pairs at 3.05 Å and all at 3.15 Å)", "energy_meV_per_magnetic_atom": -91}, {"order": "spins opposed in none of the Co–Co pairs at 3.05 Å and all at 3.15 Å", "energy_meV_per_magnetic_atom": -50}, {"order": "parallel spins (1.0 μB on Co)", "energy_meV_per_magnetic_atom": 0}, {"order": "spins opposed in all of the Co–Co pairs at 3.05 Å and none at 3.15 Å (1.0 μB on Co)", "energy_meV_per_magnetic_atom": 7.8}]}, "ground_state": {"method": "r²SCAN", "program": "dft", "energy_above_hull_meV_per_atom": 147}, "notes_on_the_results": {"notes": ["By their coarse meshes of k-points, the list's energies can be several meV off.", "Started from a learned potential's guess instead, DFT relaxes the crystal into another form, with space group P6_3/mmc and 17.28 Å³ per atom, which is 61 meV per atom lower. That form is antiferromagnetic, with moments of up to 1.27 μB within atomic spheres.", "Another structure of this formula, one from the Materials Project in space group P6/mmm, lies 82 meV per atom below the crystal.", "Spins are opposed in all of the Co–Co pairs at 3.05 Å and in all at 3.15 Å. The spins form alternating (101) layers, 1.8 to 2.6 Å apart.", "This is the lowest state found from 22 collinear starts. The list's distances and energies, per Co, are from rougher runs with fewer k-points, on one structure close to the final one. With the two compared states relaxed and with the full k-points, this state lies 54 meV per Co below parallel spins. The list leaves out further states, from +65 up. In the list, the states at 0 and +7.8 are metals."]}}